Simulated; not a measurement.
{"formula": "SrPdAl", "space_group": "Pbcm", "property": "plasma frequency and Fermi velocity", "method": {"name": "r²SCAN", "program": "The DFT code and BoltzTraP2 26.3.1", "known_error": "In our tests on 28 metals, its plasma frequencies missed the measured ones by 13% in the median and were mostly too high, most of all in the magnets Fe and FeSn, at 1.7 and 2.6 times the measured."}, "notes": ["BoltzTraP2 interpolated the bands from 2244 irreducible k-points. The sums over the Fermi surface are at 300 K, without spin–orbit coupling. The plasma frequency is Drude's, unscreened. All electrons are taken to have one mean free path λ, which isn't calculated. Correlations that make electrons heavier are left out."], "caution": "The crystal's structure or ground state is in some doubt; see the notes after the results.", "structure": {"cell": {"a": 6.09, "b": 7.95, "c": 5.726}, "sites": [["Sr", "4d", 0.1379, 0.0944, 0.25], ["Pd", "4d", 0.3792, 0.4791, 0.25], ["Al", "4c", 0.5913, 0.25, 0]], "relaxed_in": "r²SCAN", "starting_structure": "a calculated one, made by putting other elements into a structure from the Materials Project or the Crystallography Open Database and relaxing it with the learned potential PET-OMat"}, "values": {"plasma_frequency_eV": 3.24, "rms_fermi_velocity_1e5_m_per_s": 4.85, "resistivity_times_mean_free_path_1e-16_ohm_m2": 25.6, "lowest_plasma_frequency_eV": 1.89, "highest_plasma_frequency_eV": 4.45, "resistivity_times_mean_free_path_along_best_axis_1e-16_ohm_m2": 15.0, "resistivity_times_mean_free_path_along_worst_axis_1e-16_ohm_m2": 59.4}, "ground_state": {"method": "r²SCAN", "program": "dft", "energy_above_hull_meV_per_atom": 13, "magnetic_order": "none"}, "notes_on_the_results": {"notes": ["The plasma frequency is 4.45 eV along b, 2.86 along c and 1.89 along a, with a root mean square of 3.24. On their own k-mesh, these sums have 0.39 states per eV and atom at the Fermi level.", "The resistivity times λ is 15.0 × 10⁻¹⁶ Ω m² along b, 29.7 along c and 59.4 along a, with a harmonic mean of 25.6.", "The remaining notes are on the crystal's structure and ground state.", "Learned potentials relaxed some other structures of this formula and put them higher, and DFT didn't calculate them, so one may still be lower."]}, "run_times": {"this_property": ["r²SCAN single point with band energies, 10 runs (12 atoms, 160 k-points): from 9 s (bands at 60 k-points) to 34 s (bands at 1,122 k-points) on 16 vCPUs, summing to 3.5 min.", "BoltzTraP2, band interpolation and Boltzmann transport, 5 runs (12 atoms): from 4 s (5 bands, 60 irreducible k-points) to 38 s (6 bands, 2,244 irreducible k-points) on 4 vCPUs (AMD EPYC), summing to 58 s.", "Together these used 60 vCPU-minutes."]}}